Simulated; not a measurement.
{"formula": "Sr2CoRuO6", "space_group": "C2/m", "property": "phonon spectrum", "method": {"name": "harmonic phonons by finite displacements in r²SCAN+U", "program": "The DFT code for the forces and phonopy 4.13 for the interpolation, with our own scripts for the force constants and sums", "known_error": "In our tests of r²SCAN on magnetic insulators, mostly with a U, the highest optical frequency at Γ, without any longitudinal shift, was typically 1% from the measured one and at worst 35% (17 crystals), and the entropy, which lacks the spins' part, up to 22% too low (4)."}, "notes": ["The force constants are from frozen waves at 8 distinct wavevectors, on a superlattice that is at least 10 Å across.", "Its magnetic state has less symmetry than its space group, as has any distortion that comes with it, which can split modes, and where it makes two kinds of one named point, the softer is listed.", "The LO–TO splitting is from Born charges and ε∞ found by perturbation theory with PBEsol+U, on the crystal as relaxed in PBEsol+U, with a U of 3.32 eV on Co and 3.5 eV on Ru, so the longitudinal modes and the highest frequency are less sure than the rest.", "The sums over the modes are given whether or not the crystal survives to each temperature, and leave out anharmonicity, thermal expansion and the spins' part.", "An instability between the calculated wavevectors could be missed, as could a weak one to a uniform strain.", "The Debye temperature is that of a Debye spectrum with the same mean frequency, and can lie far from the usual one, which rests on the sound waves.", "The dispersion's lines are in the reciprocal axes of the conventional cell, and run from Γ up to the wave that doubles the primitive cell. A point with * is interpolated, which is least sure for the lowest branches, and can make a real mode imaginary. At ζ = 0 the longitudinal modes have their shift for that direction. The moments make some equivalent directions unlike. Each line is only one of those, and its indices don't say which.", "Wavevectors q are in the reciprocal axes of the conventional cell. After ≡ comes the shortest equivalent one.", "The remaining notes are on the crystal's structure and ground state.", "r²SCAN+U can choose the wrong magnetic order, or give one to a crystal that really has none.", "With a U, an order of the d orbitals can distort a crystal far more than it really does."], "caution": "Some of these results are doubtful; see the notes after them.", "values": {"has_imaginary_modes": false, "highest_frequency_cm-1": 763, "optical_frequencies_at_gamma_cm-1": [55, 71, 138, 139, 143, 147, 147, 151, 162, 199, 200, 274, 284, 288, 296, 348, 352, 359, 385, 406, 406, 555, 560, 565, 567, 587, 760], "frequencies_at_zone_boundary_cm-1": {"q = (1, 0, 1/2)": [53, 95, 105, 118, 125, 134, 136, 151, 165, 172, 201, 222, 239, 272, 272, 285, 302, 311, 318, 328, 380, 394, 413, 434, 560, 562, 563, 580, 690, 733], "q = (0, 0, 1/2)": [62, 93, 109, 111, 112, 135, 142, 143, 161, 169, 239, 243, 263, 274, 277, 301, 302, 321, 321, 324, 374, 375, 425, 456, 548, 556, 567, 569, 694, 724], "q = (1/2, 1/2, 1/2)": [88, 91, 105, 114, 116, 118, 171, 176, 177, 185, 198, 220, 234, 243, 248, 279, 298, 329, 360, 362, 366, 367, 424, 425, 523, 536, 594, 608, 739, 741], "q = (1/2, 1/2, 0)": [89, 102, 106, 109, 118, 121, 164, 170, 175, 188, 211, 216, 228, 237, 245, 288, 289, 314, 360, 364, 366, 372, 419, 432, 519, 525, 590, 617, 738, 741], "q = (1, 0, 0) ≡ (0, 1, 0)": [98, 102, 104, 107, 108, 114, 140, 148, 171, 195, 200, 222, 234, 256, 269, 283, 304, 309, 321, 331, 379, 393, 409, 432, 559, 562, 573, 578, 683, 735]}, "dispersion_cm-1": {"(ζ, 0, 0)": {"ζ = 0": [0, 0, 0, 55, 71, 138, 143, 143, 147, 151, 152, 162, 199, 213, 274, 284, 296, 336, 348, 352, 385, 392, 406, 406, 555, 560, 567, 581, 706, 760], "ζ = 1/2*": [88, 93, 103, 121, 124, 124, 161, 170, 174, 180, 193, 214, 231, 238, 259, 286, 292, 329, 342, 352, 375, 378, 423, 423, 521, 558, 566, 609, 732, 750], "ζ = 1": [98, 102, 104, 107, 108, 114, 140, 148, 171, 195, 200, 222, 234, 256, 269, 283, 304, 309, 321, 331, 379, 393, 409, 432, 559, 562, 573, 578, 683, 735]}, "(0, ζ, 0)": {"ζ = 0": [0, 0, 0, 55, 71, 138, 139, 143, 147, 147, 151, 166, 200, 274, 284, 285, 288, 296, 348, 359, 385, 406, 406, 412, 555, 560, 565, 587, 689, 760], "ζ = 1/2*": [68, 73, 105, 119, 123, 127, 139, 144, 147, 159, 172, 195, 212, 232, 272, 287, 298, 299, 339, 349, 385, 400, 411, 420, 560, 562, 562, 582, 691, 748], "ζ = 1": [98, 102, 104, 107, 108, 114, 140, 148, 171, 195, 200, 222, 234, 256, 269, 283, 304, 309, 321, 331, 379, 393, 409, 432, 559, 562, 573, 578, 683, 735]}, "(0, 0, ζ)": {"ζ = 0": [0, 0, 0, 55, 71, 138, 143, 143, 147, 150, 151, 162, 199, 203, 275, 284, 296, 339, 352, 356, 385, 391, 406, 406, 555, 560, 567, 569, 714, 760], "ζ = 1/4*": [52, 86, 106, 120, 122, 130, 135, 151, 162, 173, 178, 212, 241, 241, 278, 287, 292, 309, 348, 349, 394, 397, 406, 425, 552, 565, 569, 575, 732, 756], "ζ = 1/2": [62, 93, 109, 111, 112, 135, 142, 143, 161, 169, 239, 243, 263, 274, 277, 301, 302, 321, 321, 324, 374, 375, 425, 456, 548, 556, 567, 569, 694, 724]}}, "density_of_states": {"bin_width_cm-1": 40, "percent_of_modes": [0, 2, 13, 10, 10, 9, 7, 8, 8, 7, 6, 1, 0, 6, 6, 1, 0, 2, 5, 0]}, "mean_frequency_cm-1": 312, "mean_frequency_by_element_cm-1": {"Sr": 128, "Co": 236, "Ru": 266, "O": 393}, "debye_temperature_of_the_mean_frequency_K": 598, "widest_gap_cm-1": 66, "branch_groups": [{"branches": 24, "range_cm-1": [0, 456], "kinetic_energy_percent": {"O": 51, "Sr": 25, "Co": 12, "Ru": 11}}, {"branches": 4, "range_cm-1": [516, 617], "kinetic_energy_percent": {"O": 94}}, {"branches": 2, "range_cm-1": [683, 763], "kinetic_energy_percent": {"O": 96}}], "zero_point_energy_meV_per_atom": 57.9, "vibrational_free_energy_meV_per_atom": {"50 K": 58, "100 K": 56, "200 K": 45, "298 K": 26, "600 K": -69, "1000 K": -253}, "vibrational_entropy_J_per_K_mol_atoms": {"50 K": 1.4, "100 K": 5.7, "200 K": 14.8, "298 K": 22.2, "600 K": 37.6, "1000 K": 49.9}, "isochoric_heat_capacity_J_per_K_mol_atoms": {"50 K": 3.5, "100 K": 9.4, "200 K": 16.7, "298 K": 20.2, "600 K": 23.5, "1000 K": 24.4}, "isochoric_specific_heat_at_298_K_J_per_g_K": 0.468, "mean_on_site_force_constant_N_per_m": {"Sr": 97, "Co": 222, "Ru": 542, "O": 176}, "rms_displacement_along_one_axis_at_298_K_Å": {"Sr": 0.083, "Co": 0.064, "Ru": 0.053, "O": 0.091}, "rms_displacement_along_one_axis_at_0_K_Å": {"Sr": 0.041, "Co": 0.038, "Ru": 0.029, "O": 0.059}, "rms_displacement_by_axis_at_298_K_Å": {"Sr": {"a": 0.083, "b": 0.086, "c": 0.081}, "Co": {"a": 0.065, "b": 0.069, "c": 0.06}, "Ru": {"a": 0.052, "b": 0.056, "c": 0.052}, "O": {"a": 0.09, "b": 0.096, "c": 0.088}}}, "structure": {"cell": {"a": 7.903, "b": 8.01, "c": 5.456, "beta": 136.12}, "sites": [["Sr", "4h", 0, 0.2493, 0.5], ["Co", "2a", 0, 0, 0], ["Ru", "2b", 0, 0.5, 0], ["O", "4g", 0, 0.2575, 0], ["O", "4i", 0.2135, 0, 0.4904], ["O", "4i", 0.2884, 0, 0.0636]], "relaxed_in": "r²SCAN+U (U = 2.3 eV on Co)", "starting_structure": "a calculated one from the Alexandria database"}, "ground_state": {"method": "r²SCAN+U", "program": "dft", "energy_above_hull_meV_per_atom": 0, "magnetic_order": "antiferromagnetic", "kind_of_order_is_decided_in_this_method": false}, "notes_on_the_results": {"notes": ["The optical frequencies at Γ are without the shift of the longitudinal modes, which takes none above the highest.", "The zone's boundary is listed only where a wave doubles the cell. The softest mode there has 72% of its kinetic energy on O and 28% on Sr. O moves furthest.", "The forces are those of its calculated antiferromagnetic order at 0 K.", "Its d or f orbitals are ordered, and how its modes split depends on which of their states the search found.", "The remaining notes are on the crystal's structure and ground state.", "Against the structure on which the magnetic orders were first compared, the lowest one's relaxation strains the crystal by up to 3.3% and shifts atoms by up to 0.18 Å.", "The crystal has moments on Ru, which has no U, and in our tests on such compounds the gap in r²SCAN+U was typically a third of HSE06's.", "The ground state leaves out spin–orbit coupling, which is strong on Ru, and can change or remove the moments, and with them the order and any gap."]}, "run_times": {"this_property": ["r²SCAN+U single point, 151 runs (spin-polarised): from 23 s (20 atoms, 256 k-points) to 3.5 min (40 atoms, 128 k-points) on 16 vCPUs (AMD EPYC), summing to 3.6 h.", "PBEsol+U single point, 4 runs (20 atoms, spin-polarised): from 13 s (24 k-points, light settings) to 23 s (36 k-points) on 4 vCPUs (AMD EPYC), summing to 66 s.", "PBEsol+U single point (20 atoms, 192 k-points, spin-polarised): 22 s on 16 vCPUs (AMD EPYC).", "PBEsol+U search for the lowest filling of the orbitals, 2 runs (20 atoms, 12 k-points, spin-polarised, light settings): 8 to 30 s each on 4 vCPUs (AMD EPYC).", "PBEsol+U relaxation, 2 runs (20 atoms, spin-polarised): 19 s (168 k-points, 2 steps) and 33 s (72 k-points, 7 steps) on 16 vCPUs (AMD EPYC).", "PBEsol+U single point with band energies, 3 runs (20 atoms, 168 k-points, spin-polarised): from 21 s (bands at 30 k-points) to 31 s (bands at 276 k-points) on 16 vCPUs (AMD EPYC), summing to 80 s.", "PBEsol+U DFPT permittivity and Born charges with their ground state (20 atoms, 168 k-points, further k-points of its own for the field's response, spin-polarised): 3.3 min on 16 vCPUs (AMD EPYC).", "phonopy, phonon spectrum and thermal properties from given force constants (10 atoms): 5 s on 4 vCPUs (AMD EPYC).", "phonopy, phonon density of states from given force constants (10 atoms): 3 s on 4 vCPUs (AMD EPYC).", "phonopy, phonon dispersion from given force constants (10 atoms): 1 s on 4 vCPUs (AMD EPYC).", "Together these used 60 vCPU-hours."]}}